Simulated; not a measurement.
{"formula": "C14H13N4O6V", "space_group": "P-1", "property": "relaxed structure and formation energy", "method": {"name": "r²SCAN+rVV10", "program": "dft", "known_error": "On molecular and organic crystals with hydrogen in our tests, none with a Hubbard U, it put 14 formation energies 0.1 eV per atom below their measured enthalpies, and made volumes 5% too small, on average. Its competing phases and elements may have used any of our builds. Put on one zero, their energies agreed within 0.13 meV per atom in nine of ten, but about one magnetic run in fifty ended in another state."}, "notes": ["The hull is built from a list of measured and predicted phases of these elements, in the same method. Most of those were relaxed by a learned potential and then loosely by DFT, which in a few left the potential's cell as it was.", "In our tests the cohesive energies of 22 transition metals missed by 0.4 eV per atom on average, and a compound carries its elements' errors in proportion.", "The formation energy leaves out zero-point energy, which matters with so much hydrogen.", "The cohesive energy is relative to free atoms, and not to free molecules.", "An organic compound can lie far above the hull and still keep, since its bonds change only over high barriers.", "The groups are judged by their atoms' distances, and leave out bonds to metals.", "A label such as C1 counts that element's sites, in the structure's order.", "The formation energy is relative to bcc V, graphite, O₂ molecules, N₂ molecules and H₂ molecules.", "Our list of phases has no other structure of this formula, so none was compared."], "caution": "Some of these results are doubtful; see the notes after them.", "structure": {"cell": {"a": 9.127, "b": 9.641, "c": 9.696, "alpha": 92.02, "beta": 71.76, "gamma": 65.88}, "sites": [["V", "2i", 0.0901, 0.1971, 0.4419], ["C", "2i", 0.0323, 0.1899, 0.76], ["C", "2i", 0.1483, 0.3836, 0.1999], ["C", "2i", 0.2097, 0.528, 0.5024], ["C", "2i", 0.3235, 0.2738, 0.133], ["C", "2i", 0.3289, 0.933, 0.999], ["C", "2i", 0.3459, 0.763, 0.6268], ["C", "2i", 0.3404, 0.6709, 0.7338], ["C", "2i", 0.3911, 0.4299, 0.4269], ["C", "2i", 0.4036, 0.1596, 0.2079], ["C", "2i", 0.4058, 0.8186, 0.0728], ["C", "2i", 0.4226, 0.2836, -0.0071], ["C", "2i", 0.4223, 0.9428, 0.8597], ["C", "2i", 0.4385, 0.2357, 0.6004], ["C", "2i", 0.495, 0.4506, 0.2993], ["O", "2i", 0.0709, 0.8317, 0.8897], ["O", "2i", 0.0634, 0.0775, 0.3484], ["O", "2i", 0.1074, 0.1331, 0.6067], ["O", "2i", 0.1396, 0.6476, 0.4448], ["O", "2i", 0.1893, 0.5966, 0.9257], ["O", "2i", 0.3171, 0.1533, 0.3438], ["N", "2i", 0.0431, 0.3783, 0.3245], ["N", "2i", 0.1194, 0.501, 0.6234], ["N", "2i", 0.1915, 0.7016, 0.8566], ["N", "2i", 0.4922, 0.2998, 0.4709], ["H", "2i", 0.0378, 0.0939, 0.8181], ["H", "2i", 0.099, 0.2485, 0.7947], ["H", "2i", 0.1021, 0.7262, 0.212], ["H", "2i", 0.0974, 0.4792, 0.1452], ["H", "2i", 0.1949, 0.0147, 0.051], ["H", "2i", 0.2444, 0.8644, 0.6142], ["H", "2i", 0.3298, 0.8136, 0.182], ["H", "2i", 0.3599, 0.3735, 0.9387], ["H", "2i", 0.3629, 0.0299, 0.8013], ["H", "2i", 0.3554, 0.1853, 0.5867], ["H", "2i", 0.3679, 0.3267, 0.6984], ["H", "2i", 0.4464, 0.8537, 0.3896], ["H", "2i", 0.4539, 0.5394, 0.2366]], "relaxed_in": "r²SCAN+rVV10", "before_relaxation": {"source": "a measured one from the Crystallography Open Database", "space_group": "P-1", "cell": {"a": 9.446, "b": 9.994, "c": 10.041, "alpha": 89.03, "beta": 70.65, "gamma": 63.24}, "sites": [["V", "2i", 0.0919, 0.1997, 0.4544], ["C", "2i", 0.0222, 0.1826, 0.7614], ["C", "2i", 0.144, 0.3759, 0.2091], ["C", "2i", 0.2096, 0.5304, 0.5017], ["C", "2i", 0.3198, 0.2658, 0.1483], ["C", "2i", 0.3367, 0.9389, 0.9715], ["C", "2i", 0.3442, 0.7514, 0.6245], ["C", "2i", 0.346, 0.6636, 0.7311], ["C", "2i", 0.3908, 0.4335, 0.4262], ["C", "2i", 0.3991, 0.1617, 0.2284], ["C", "2i", 0.4128, 0.8364, 0.0511], ["C", "2i", 0.4172, 0.2657, 0.008], ["C", "2i", 0.428, 0.9402, 0.8325], ["C", "2i", 0.4492, 0.2418, 0.6001], ["C", "2i", 0.4885, 0.4521, 0.2995], ["O", "2i", 0.0695, 0.8075, 0.8741], ["O", "2i", 0.0756, 0.0832, 0.3645], ["O", "2i", 0.1043, 0.1331, 0.6148], ["O", "2i", 0.1371, 0.6459, 0.44], ["O", "2i", 0.2129, 0.5951, 0.9318], ["O", "2i", 0.3127, 0.1619, 0.365], ["N", "2i", 0.0412, 0.3737, 0.3307], ["N", "2i", 0.125, 0.5067, 0.6228], ["N", "2i", 0.2007, 0.6907, 0.8531], ["N", "2i", 0.4972, 0.3074, 0.4714], ["H", "2i", 0.0318, 0.0972, 0.81], ["H", "2i", 0.0738, 0.2328, 0.7933], ["H", "2i", 0.0958, 0.7479, 0.2179], ["H", "2i", 0.1014, 0.4534, 0.1582], ["H", "2i", 0.2218, 0.0086, 0.0121], ["H", "2i", 0.2497, 0.8364, 0.6198], ["H", "2i", 0.3493, 0.8363, 0.1444], ["H", "2i", 0.3661, 0.3355, 0.9545], ["H", "2i", 0.3742, 0.0089, 0.7795], ["H", "2i", 0.3735, 0.2046, 0.5939], ["H", "2i", 0.3933, 0.3182, 0.6829], ["H", "2i", 0.4506, 0.8404, 0.3925], ["H", "2i", 0.4517, 0.5272, 0.2447]]}}, "values": {"formation_energy_eV_per_atom": -0.313, "energy_above_hull_meV_per_atom": 334, "cohesive_energy_eV_per_atom": 5.04, "band_gap_eV": 1.57, "gap_is_direct": false, "least_direct_gap_eV": 1.61, "density_g_per_cm3": 1.76, "volume_Å3_per_atom": 9.56, "magnetic_order": "none", "covalent_groups_of_non_metals_per_formula_unit": {"CH3O": 1, "C13H10N4O4": 1}, "dimensions_of_bonding": 0, "is_polar": false, "nearest_neighbours_Å": {"C–H": 1.08, "O–N": 1.23, "C–N": 1.3, "C–O": 1.31, "C–C": 1.38, "V–O": 1.58}, "neighbours": {"V": "4 O at 1.58 to 1.93 Å and 1 N at 2.09 Å [VO₄N square pyramid]", "C1": "3 H at 1.09 Å and 1 O at 1.41 Å", "C2 and C6": "1 H at 1.08 to 1.09 Å, 1 N at 1.30 to 1.34 Å and 1 C at 1.39 to 1.42 Å (N–C–C 107 to 124°)", "C3": "1 N at 1.31 Å, 1 O at 1.31 Å and 1 C at 1.44 Å", "C4": "3 C (1 at 1.41 and 2 at 1.42 Å)", "C5, C10, C11, C12 and C14": "1 H at 1.08 Å and 2 C at 1.38 to 1.41 Å (C–C–C 106 to 121°)", "C7 and C8": "2 C at 1.38 to 1.44 Å and 1 N at 1.39 to 1.41 Å", "C9": "1 O at 1.33 Å and 2 C at 1.40 and 1.42 Å", "C13": "3 H at 1.09 Å and 1 N at 1.45 Å", "O1 and O5": "1 N at 1.23 to 1.24 Å", "O2": "1 V at 1.58 Å", "O3, O4 and O6": "1 C at 1.31 to 1.41 Å and 1 V at 1.76 to 1.93 Å (C–O–V 118 to 139°)", "N1": "1 C at 1.30 Å, 1 N at 1.37 Å (C–N–N 116°) and 1 V at 2.09 Å", "N2": "1 C at 1.31 Å and 1 N at 1.37 Å (C–N–N 108°)", "N3": "2 O at 1.23 and 1.24 Å (123° apart) and 1 C at 1.41 Å", "N4": "3 C (1 at 1.34, 1 at 1.39 and 1 at 1.45 Å)", "H1, H2, H3, H4, H5, H6, H7, H8, H9, H10, H11, H12 and H13": "1 C at 1.08 to 1.09 Å"}, "lowest_mixture_of_other_formulas": [{"formula": "NH4CH2O2N", "space_group": "Ibam", "share_of_atoms": 0.531, "formation_energy_eV_per_atom": -0.731, "structure_is_from": "the Materials Project"}, {"formula": "C", "share_of_atoms": 0.32}, {"formula": "V3O5(OH)", "space_group": "P2_1/c", "share_of_atoms": 0.088, "formation_energy_eV_per_atom": -2.485, "structure_is_by_analogy": true}, {"formula": "NH3·H2O", "space_group": "Pbca", "share_of_atoms": 0.061, "formation_energy_eV_per_atom": -0.675}], "energy_above_that_mixture_meV_per_atom": 334}, "measured": ["Measured at 298 K: a = 9.446 Å, b = 9.994 Å, c = 10.041 Å, α = 89.03°, β = 70.65° and γ = 63.24° (Inorganica Chimica Acta, 2014; COD 1544022). The relaxed volume is 7.9% smaller. In the measured cell, the relaxed fractional coordinates put every atom but H within 0.30 Å of its measured place, and every H within 0.47 Å. A measured place of H is often rough, above all where it was found with X-rays, which hardly see H and put it too near the atom that it is bonded to."], "notes_on_the_results": {"notes": ["DFT reaches this structure both by itself and after a learned potential has taken the relaxation's first steps. No distortion of lower symmetry was looked for, except any that an order of spins or orbitals brings, so the crystal may be unstable against one.", "Its volume ends 8% smaller than in the measured structure from which it began. The calculation leaves out thermal and zero-point expansion.", "The strongest bonds, judged by their lengths, form separate VC₁₄O₆N₄H₁₃ groups, and the shortest contact between those is O–H at 2.11 Å. Between atoms other than H it is O–O at 2.94 Å.", "No moments survive from a start with parallel spins.", "The band gap is indirect, from the zone-boundary point k = (0.5, 0.5, 0) to the zone-boundary point k = (0.5, 0.5, 0.5). The least direct gap lies at a point near k = (0.52, 0.25, 0.31). Here k is in the reciprocal axes of the conventional cell.", "In our tests on crystals of molecules, so narrow a gap in r²SCAN+rVV10 was typically 25 to 40% narrower than HSE06's."]}, "run_times": {"relaxation_and_ground_state": ["The learned potential PET-OMat, first guess at the structure, which DFT may not use (76 atoms): 60 s on 4 vCPUs (AMD EPYC).", "r²SCAN+rVV10 single point, 2 runs (76 atoms, 18 k-points, spin-polarised): 24 to 27 s each on 16 vCPUs (Intel Xeon).", "r²SCAN+rVV10 relaxation, 5 runs (76 atoms): from 24 s (12 k-points, 7 steps) to 79 s (3×3×3 k-mesh, 17 steps) on 16 vCPUs (Intel Xeon), summing to 4.1 min.", "r²SCAN+rVV10 single point with band energies, 3 runs (76 atoms, 18 k-points): from 15 s (bands at 15 k-points) to 52 s (bands at 70 k-points) on 16 vCPUs, summing to 85 s.", "Together these used 1.8 vCPU-hours."]}}